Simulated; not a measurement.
{"formula": "FeCr2S4", "space_group": "C2/m", "property": "infrared spectrum", "method": {"name": "r²SCAN+U (U = 1 eV on Cr and 2.5 eV on Fe), from the harmonic vibrations at Γ and the Born charges, with those charges from Berry phases, and with the electronic permittivity in PBEsol+U (U = 2.8 eV on Cr and 3.5 eV on Fe)", "program": "dft", "known_error": "In our tests of r²SCAN on 200 measured infrared and Raman lines of 41 crystals, half of the frequencies were within 1.6% and nine in ten within 7%, soft ones worst, but no intensity was compared with a measurement; none of those tests was on a magnet or was in r²SCAN+U."}, "notes": ["Those differ slightly, which adds to the error of any difference between the runs, and can by itself fail a check.", "By symmetry, the optical modes are 6Ag + 3Bg, seen in Raman spectra alone; and 3Au + 6Bu, seen in infrared spectra alone.", "Only a few kinds of bond are examined in naming a mode's motion, so it may also stretch others.", "The lines are at their harmonic, transverse frequencies. Stability away from Γ wasn't calculated. Intensities are areas, averaged over directions and for a mole of the formula as it's written. A relative one has the largest as 100, and is null where symmetry forbids the line. Brackets give the direction of the field that is absorbed. Only the main shares of the kinetic energy are given.", "The remaining notes are on the crystal's structure and ground state.", "A real form can lie above another if it is made at high pressure or temperature. DFT can also misrank two forms, as r²SCAN puts rutile above anatase, and hcp Co above bcc.", "r²SCAN's large moments can open a gap in a chalcogenide or pnictide of Fe, Co or Ni that is really a metal, as FeSe is, though a real gap may also be over twice as wide.", "r²SCAN can choose the wrong magnetic order, or give one to a crystal that really has none."], "caution": "Some of these results are doubtful; see the notes after them.", "structure": {"cell": {"a": 12.849, "b": 3.458, "c": 6.03, "beta": 118.29}, "sites": [["Fe", "2a", 0, 0, 0], ["Cr", "4i", 0.2609, 0, 0.2715], ["S", "4i", 0.1299, 0, 0.4519], ["S", "4i", 0.366, 0, 0.0291]], "relaxed_in": "r²SCAN", "starting_structure": "a calculated one from the Materials Project"}, "values": {"infrared_active_lines": 9, "strongest_line_cm-1": 323, "its_intensity_km_per_mol": 601, "total_intensity_km_per_mol": 2357, "highest_polar_longitudinal_frequency_cm-1": 383, "lines": [{"frequency_cm-1": 112, "symmetry": "Au (∥ b)", "relative_intensity": 3, "raman_active": false, "kinetic_energy": "Fe 77%, Cr 17%", "motion": "stretches Fe–S"}, {"frequency_cm-1": 145, "symmetry": "Bu (⊥ b)", "relative_intensity": 0, "raman_active": false, "kinetic_energy": "Fe 77%, Cr 17%", "motion": "stretches Fe–S"}, {"frequency_cm-1": 169, "symmetry": "Ag", "relative_intensity": null, "raman_active": true, "kinetic_energy": "Cr 55%, S 45%"}, {"frequency_cm-1": 171, "symmetry": "Bg", "relative_intensity": null, "raman_active": true, "kinetic_energy": "Cr 62%, S 38%"}, {"frequency_cm-1": 182, "symmetry": "Bu (⊥ b)", "relative_intensity": 47, "raman_active": false, "kinetic_energy": "Fe 73%, S 23%", "motion": "stretches Fe–S"}, {"frequency_cm-1": 221, "symmetry": "Ag", "relative_intensity": null, "raman_active": true, "kinetic_energy": "S 62%, Cr 38%"}, {"frequency_cm-1": 232, "symmetry": "Bg", "relative_intensity": null, "raman_active": true, "kinetic_energy": "S 95%"}, {"frequency_cm-1": 238, "symmetry": "Au (∥ b)", "relative_intensity": 84, "raman_active": false, "kinetic_energy": "S 88%"}, {"frequency_cm-1": 245, "symmetry": "Bu (⊥ b)", "relative_intensity": 25, "raman_active": false, "kinetic_energy": "S 90%"}, {"frequency_cm-1": 274, "symmetry": "Ag", "relative_intensity": null, "raman_active": true, "kinetic_energy": "S 76%, Cr 24%"}, {"frequency_cm-1": 290, "symmetry": "Ag", "relative_intensity": null, "raman_active": true, "kinetic_energy": "S 83%, Cr 17%", "motion": "stretches Cr–S"}, {"frequency_cm-1": 315, "symmetry": "Bu (⊥ b)", "relative_intensity": 18, "raman_active": false, "kinetic_energy": "S 74%, Cr 21%", "motion": "stretches Cr–S"}, {"frequency_cm-1": 320, "symmetry": "Bg", "relative_intensity": null, "raman_active": true, "kinetic_energy": "S 67%, Cr 33%", "motion": "stretches Cr–S"}, {"frequency_cm-1": 323, "symmetry": "Bu (⊥ b)", "relative_intensity": 100, "raman_active": false, "kinetic_energy": "Cr 50%, S 48%", "motion": "stretches Cr–S"}, {"frequency_cm-1": 328, "symmetry": "Ag", "relative_intensity": null, "raman_active": true, "kinetic_energy": "S 52%, Cr 48%", "motion": "stretches Cr–S"}, {"frequency_cm-1": 334, "symmetry": "Au (∥ b)", "relative_intensity": 79, "raman_active": false, "kinetic_energy": "S 61%, Cr 39%", "motion": "stretches Cr–S"}, {"frequency_cm-1": 364, "symmetry": "Ag", "relative_intensity": null, "raman_active": true, "kinetic_energy": "S 82%, Cr 18%", "motion": "stretches Cr–S and Fe–S"}, {"frequency_cm-1": 369, "symmetry": "Bu (⊥ b)", "relative_intensity": 36, "raman_active": false, "kinetic_energy": "S 70%, Cr 29%", "motion": "stretches Cr–S"}]}, "ground_state": {"method": "r²SCAN", "program": "dft", "energy_above_hull_meV_per_atom": 30, "magnetic_order": "ferrimagnetic", "kind_of_order_is_decided_in_this_method": false}, "notes_on_the_results": {"notes": ["In r²SCAN the gap is under 0.3 eV, so the crystal was relaxed again in r²SCAN+U, with a U of 1 eV on Cr and 2.5 eV on Fe. These results are for that crystal, and the structure that is given is the one from which it began. The new cell is 3.6% larger, and its gap on the k-mesh is 1.17 eV. HSE06 gave no electronic permittivity. The response to a field didn't converge with the k-points of our usual mesh, and no finer one was run. So PBEsol stood in for HSE06, with a U of 2.8 eV on Cr and 3.5 eV on Fe. In our tests PBEsol+U's value was 8 to 34% above HSE06's in seven magnets, and 81% in one with a narrow gap, so it doesn't compare well with another crystal's in HSE06.", "The second strongest line, at 238 cm⁻¹, is 84% as strong as the strongest, so a small error could make them change places.", "The Born charges, as means over directions and each element's atoms, are 2.39 for Fe, 2.40 for Cr and −1.80 for S. A line's dipole needn't follow from the mean Born charges, since their principal values run from 1.25 to 3.67 for Fe, from 1.27 to 2.97 for Cr and from −2.77 to −1.12 for S.", "The remaining notes are on the crystal's structure and ground state.", "The crystal lies 30 meV per atom above another structure of this formula, a measured one (COD 9012149) in space group Fd-3m.", "The magnetic order is undecided, since the lowest states are too close to rank with confidence.", "The gap depends on the order: in r²SCAN and on the same k-points, another state, with opposed spins and no net moment, has a gap of 0.50 eV."]}, "run_times": {"this_property": ["r²SCAN+U single point (7 atoms, 80 k-points, spin-polarised): 26 s on 4 vCPUs (AMD EPYC).", "r²SCAN+U search for the lowest filling of the orbitals, 2 runs (7 atoms, 36 k-points, spin-polarised, light settings): 7 to 22 s each on 4 vCPUs (AMD EPYC).", "r²SCAN+U single point, 4 runs (7 atoms, spin-polarised): from 10 s (48 k-points, light settings) to 26 s (288 k-points) on 4 vCPUs (AMD EPYC), summing to 58 s.", "r²SCAN+U relaxation (7 atoms, 80 k-points, spin-polarised, 6 steps): 23 s on 4 vCPUs (AMD EPYC).", "r²SCAN+U single point with band energies, 3 runs (7 atoms, 288 k-points, spin-polarised): from 10 s (bands at 30 k-points) to 15 s (bands at 69 k-points) on 16 vCPUs (AMD EPYC), summing to 37 s.", "r²SCAN+U finite-difference Γ-point phonons with their ground state (7 atoms, 200 k-points, spin-polarised): 2.2 min on 16 vCPUs (AMD EPYC).", "r²SCAN+U single point with Berry-phase polarisation, 11 runs (7 atoms, 726 k-points, spin-polarised): 57 s to 2.3 min each on 16 vCPUs (AMD EPYC), summing to 16 min.", "r²SCAN+U single point with Berry-phase polarisation, 4 runs (7 atoms, 726 k-points, spin-polarised): 51 to 74 s each on 16 vCPUs (AMD EPYC), summing to 4.0 min.", "HSE06 single point (7 atoms, 64 k-points, spin-polarised): 2.0 min on 16 vCPUs (AMD EPYC).", "HSE06 DFPT permittivity and Born charges with their ground state (7 atoms, 64 k-points, spin-polarised): 21 min on 16 vCPUs (AMD EPYC).", "PBEsol+U single point, 2 runs (7 atoms, 80 k-points, spin-polarised): 10 to 12 s each on 4 vCPUs (AMD EPYC).", "PBEsol+U search for the lowest filling of the orbitals, 2 runs (7 atoms, 36 k-points, spin-polarised, light settings): 4 to 63 s each on 4 vCPUs (AMD EPYC).", "PBEsol+U single point, 3 runs (7 atoms, spin-polarised): from 6 s (48 k-points, light settings) to 16 s (288 k-points) on 4 vCPUs (AMD EPYC), summing to 28 s.", "PBEsol+U single point with band energies (7 atoms, 288 k-points, bands at 282 k-points, spin-polarised): 14 s on 16 vCPUs (AMD EPYC).", "PBEsol+U single point with band energies, 2 runs (7 atoms, 288 k-points, spin-polarised): 16 s (bands at 66 k-points) and 18 s (bands at 30 k-points) on 4 vCPUs (AMD EPYC).", "PBEsol+U DFPT permittivity and Born charges with their ground state (7 atoms, 200 k-points, further k-points of its own for the field's response, spin-polarised): 2.1 min on 16 vCPUs (AMD EPYC).", "Together these used 13 vCPU-hours."]}}